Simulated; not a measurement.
{"formula": "Mg3Pt", "space_group": "P6_3/mmc", "property": "surface energy and work function", "of": {"face": "(0 0 0 1)", "termination": "Mg, with MgPt at 1.43 Å beneath it as cut"}, "method": {"name": "r²SCAN on a slab", "program": "dft", "known_error": "In our r²SCAN tests, work functions were 0.2 eV too low on average and up to 0.7 (37 faces of 16 crystals), and five elements' mean surface energies within 21% of measurement; compounds' are untested."}, "notes": ["The surface stress is rough: in our test on one face of a metal, it went from 0.8 to 1.9 N/m with the mesh and the thickness.", "The cut breaks 16.4 Mg–Mg (2.94 Å) and 10.9 Mg–Pt (2.71 Å) bonds per nm², for the two new faces together.", "The slab is bare and stoichiometric. A learned potential (PET-OMat) chose its cut and starting positions, from which r²SCAN relaxed it. A reconstruction may have been missed, and no other thickness was tried.", "The values leave out spin–orbit coupling.", "The remaining notes are on the crystal's structure and ground state.", "A real form can lie above another if it is made at high pressure or temperature. DFT can also misrank two forms, as r²SCAN puts rutile above anatase, and hcp Co above bcc."], "caution": "The crystal's structure or ground state is in some doubt; see the notes after the results.", "structure": {"cell": {"a": 4.594, "c": 8.281}, "sites": [["Mg", "2b", 0, 0, 0.25], ["Mg", "4f", "1/3", "2/3", 0.5771], ["Pt", "2c", "1/3", "2/3", 0.25]], "relaxed_in": "r²SCAN", "starting_structure": "a calculated one from the Materials Project", "slab": {"atoms": 32, "thickness_A": 16.6, "surface_cell": {"a": 4.59, "b": 7.96, "gamma": 90.0}}}, "values": {"surface_energy_J_per_m2": 0.92, "work_function_eV": 3.36, "tensile_surface_stress_averaged_over_directions_N_per_m": 1.8, "outer_atoms_move_out_from_slab_middle_A": {"Mg": {"least": -0.12, "greatest": 0.01}}}, "ground_state": {"method": "r²SCAN", "program": "dft", "energy_above_hull_meV_per_atom": 17, "magnetic_order": "none"}, "notes_on_the_results": {"notes": ["Relaxing doubles the face's cell.", "The remaining notes are on the crystal's structure and ground state.", "The crystal lies 17 meV per atom above another structure of this formula, one from the Materials Project in space group P6_3cm."]}, "run_times": {"this_property": ["The learned potential PET-OMat, first guess at the structure, which DFT may not use (8 atoms): 8 s on 4 vCPUs (Intel Xeon).", "The learned potential PET-OMat, screening and relaxations of candidate slabs, 3 runs (at most 112 atoms): from 1.7 min (1 face) to 4.8 min (13 faces) on 16 vCPUs (AMD EPYC), summing to 8.4 min.", "r²SCAN relaxation in a fixed cell, 3 runs (cell with vacuum): from 18 s (24 atoms, 40 k-points, 4 steps) to 95 s (24 atoms, 32 k-points, 5 steps) on 16 vCPUs, summing to 2.4 min.", "r²SCAN single point, 4 runs: from 20 s (16 atoms, 672 k-points) to 35 s (32 atoms, 84 k-points, cell with vacuum) on 16 vCPUs (AMD EPYC), summing to 1.8 min.", "r²SCAN single point, 2 runs (8 atoms): 42 s (1,428 k-points) and 1.8 min (1,368 k-points) on 4 vCPUs (AMD EPYC).", "Together these used 3.5 vCPU-hours.", "These runs were for 3 cuts of its faces together."]}}